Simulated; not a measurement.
{"formula": "C12H14Cl2N2Zn", "space_group": "C2/c", "property": "Bader charges", "method": {"name": "r²SCAN+rVV10, with Bader's analysis of the density", "program": "our DFT code", "known_error": "In our tests on over 100 crystals, our DFT code's and VASP's mean charges of an element differed by 0.01 e in the median, and by about 0.3 e at most, in perchlorates, where our DFT code's match a calculation with all the electrons."}, "notes": ["Sites are numbered by element in the order of the structure's list, and are given only where an element's atoms differ by 0.05 e or more.", "A Bader charge is not an oxidation state: in a salt it's usually smaller, and in an alloy it also counts how the atoms share the space.", "Our own script averages the atoms' charges, and gives any maximum of the density on a bond between two like atoms of a non-metal or metalloid to those atoms.", "The remaining notes are on the crystal's structure and ground state.", "In a crystal of molecules, the gap in r²SCAN+rVV10 was typically 35 to 45% narrower than by G₀W₀ in our tests."], "values": {"mean_charges_e": {"N": -1.22, "H": 0.17, "Zn": 1.18, "C": 0.02, "Cl": -0.7}, "charges_of_unlike_sites_e": {"H1": 0.46, "H2": 0.44, "H3": 0.07, "H4": 0.06, "H5": 0.05, "H6": 0.05, "H7": 0.06, "C1": 0.3, "C2": -0.03, "C3": -0.01, "C4": -0.04, "C5": -0.04, "C6": -0.04}, "mean_basin_volumes_Å3": {"N": 12.8, "H": 5.8, "Zn": 12.0, "C": 11.1, "Cl": 32.6}}, "structure": {"cell": {"a": 25.267, "b": 4.708, "c": 11.412, "beta": 108.83}, "sites": [["N", "8f", 0.0589, 0.1961, 0.2084], ["H", "8f", 0.0444, 0.2465, 0.1162], ["H", "8f", 0.0629, 0.381, 0.2573], ["H", "8f", 0.086, 0.2013, 0.5727], ["H", "8f", 0.1465, 0.2705, 0.4109], ["H", "8f", 0.175, 0.4704, 0.6291], ["H", "8f", 0.2358, -0.004, 0.967], ["H", "8f", 0.2503, 0.3665, 0.8251], ["Zn", "4e", 0, 0.9587, 0.25], ["C", "8f", 0.1114, 0.0498, 0.2388], ["C", "8f", 0.1191, 0.1577, 0.6588], ["C", "8f", 0.1531, 0.1075, 0.3499], ["C", "8f", 0.1692, 0.3068, 0.6907], ["C", "8f", 0.2031, 0.0426, 0.8808], ["C", "8f", 0.2113, 0.2499, 0.8016], ["Cl", "8f", 0.0433, 0.3234, 0.912]], "relaxed_in": "r²SCAN+rVV10", "starting_structure": "a measured one from the Crystallography Open Database"}, "ground_state": {"method": "r²SCAN+rVV10", "program": "our DFT code", "energy_above_hull_meV_per_atom": 134, "magnetic_order": "none"}, "notes_on_the_results": {"notes": ["The remaining notes are on the crystal's structure and ground state.", "Its volume ends 6% smaller than in the measured structure from which it began. The calculation leaves out thermal and zero-point expansion."]}, "run_times": {"this_property": ["Our DFT code, r²SCAN+rVV10 single point with Bader charges (62 atoms, 64 k-points): 37 s on 16 vCPUs (AMD EPYC)."]}}